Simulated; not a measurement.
{"film": "amorphous Ga–Sn oxide (Ga:Sn = 1:1)", "defect": "one added H", "series": "Added H atoms in amorphous Ga–Sn oxide (Ga:Sn = 1:1), from site to site", "method": "Plane-wave PAW DFT in our DFT code, at the one k-point (¼, ¼, ¼) and at the film's own fixed lattice. r²SCAN found the structures, with the middle of a smooth cutoff at 330 eV in the searches and then at 540 eV. HSE06, DD-PBE0 and HISS are single points at those structures, at 510 eV. DD-PBE0 has 1/ε∞ = 0.279 of exact exchange, by the film's calculated ε∞, and HISS is a double range-separated hybrid. An even number of electrons was relaxed without spin, and then tested for a lower magnetic state in r²SCAN, but in the hybrids only at saddles with a narrow gap. \"HSE06, relaxed\" is no single point, but has each structure converged again in HSE06. At each charge DFT relaxed starting structures about the site, and for a full shell that stayed there a learned potential proposed more. The lowest form at the site was taken, which needn't be the lowest in the cell. Where hops were searched, it then settled, step by step, into any lower minimum that it reaches with its electrons kept, either over less than 0.2 eV or, if that minimum is no hop away, by a way no higher than its lowest hop. Values are for the settled form unless they say otherwise. H was searched throughout one sphere, of radius 3.5 Å about an O, so its forms lie at different places. At +1 it's a hydroxyl. At −1 it was searched as H⁻ on metal, and separately as a hydroxyl beside two electrons that metals trap within 4.2 Å of the H, and a level takes the lower of those in each method unless it says otherwise. That second search mostly began by drawing two metals together as the O between them made way, or by making room for a lone pair on any Sn, Sb or Ge. It had no learned potential, hops or settling, so how fast its form arises is unknown, and charge 0 wasn't started from it. A hop moves an O or H by over 1.5 Å to another site, or changes what an H is bonded to. It keeps any trapped electrons at every minimum and saddle on its way, and in r²SCAN has a barrier back of at least 0.15 eV. Its barrier is r²SCAN's highest saddle over the start, with no zero-point energy or correction for images. Where it has several, those within 0.1 eV of that one were tested too, and some lower ones, as where its prefactor is large. Its rate adds the waiting time over any of them that lengthens the wait by a quarter or more in some method. An untested one may still be the slowest. A rate is along that one way, and counts no time in any minimum but the start. A hop's end may fall further. A single hop may be undone, so these aren't the activation energies of diffusion. Climbing-image nudged elastic bands (NEBs) ran towards the likeliest neighbouring minima. A saddle was sought at each hump, and any that converged was relaxed down both sides, until saddles, or NEBs with no hump, joined the two ends, or a few rounds had run. The lowest hops found are given, with each sort of end in turn. Rates are from harmonic transition-state theory with quantum modes and no thermal expansion, times Skodje and Truhlar's tunnelling factor for a parabolic barrier. A prefactor is one saddle's rate divided by exp(−barrier/kT), so it includes the zero-point energy, which the barrier leaves out. Every method's rate has r²SCAN's prefactor, in which any other mode within 15 cm⁻¹ of zero counts as 15. The modes are the whole cell's, at the lower cutoff. Structures and charges are r²SCAN's. A metal counts as bonded to O and to H within 2.35 and 2.2 Å for Ga and 2.6 and 2.35 Å for Sn. A bond to O is broken or made if it passes that by 0.15 Å on both sides. Coordinates are in Å from the O, the vacant site, the H or the middle of two H.", "film's_making": "The film is modelled by 6 cubic and periodic cells of 154 atoms, with no surface and no hydrogen of their own. They're fully oxidised (Ga at +3, Sn at +4), so no cation dopes them, and they have no carriers. A learned potential cooled each from a melt, at 30 K/ps from 1,900 to 700 K, at no pressure. Its cations began mixed at random, and cells so small can't show whether they would separate. r²SCAN relaxed the cells to zero pressure, though a cube keeps a shear stress, mostly of 1 to 2 GPa, and aged them: it put a vacancy (neutral, and +2) or a proton at each O, or a hydride beside each metal atom, relaxed, undid that and relaxed again, and kept forms that were over 0.04 eV lower with no O–O or metal–metal bond. A wider search can still find lower ones. A sputtered or ALD film isn't made so, and its structure may differ.", "known_errors": "A random sample of defects was repeated, across some tens of amorphous oxides of In or Sn with various other cations. At the same structures, 55 r²SCAN barriers differed in VASP by 0.04 eV (root mean square; 5% of their mean). Against the RPA at the same structures, 227 barriers differed by 14% of their mean in r²SCAN, 8% in HSE06, 7% in DD-PBE0 and 18% in HISS (root mean squares). On average r²SCAN's were 7% lower, and HISS's 7% higher. The following tests are of the same methods in amorphous In–Ga–Zn oxides, and not in this film. At 34 sites r²SCAN's search was repeated with twice the effort and another seed. Of their 50 lowest barriers, 37 stayed within 0.05 eV. The rest moved by a median of 24%, and three several-fold, mostly as the defect began in another form. At the full cutoff and with opposite finite differences, 12 hops' r²SCAN prefactors moved by 0.08 of a decade (root mean square; 20%), but the harmonic approximation itself wasn't tested. Converged again in cells eight times as large, in r²SCAN at the lower cutoff, 61 barriers moved by 0.10 eV (root mean square; 12% of their mean), and most where the defect rearranges the film widely. Nine more had saddles whose filled level lay over r²SCAN's conduction edge or within 0.3 eV of it, and at least four of those ionised. Even with their electrons kept at the defect, the nine fell by 25% on average (17% in HSE06 at those structures), and two by over 75%. ", "lab_check": "Nothing that this method gives for defects in this film has been checked against measurements. Against six measured amorphous oxides with Sn or Mg, HSE06's gaps were on average 31% too narrow, and HISS's and DD-PBE0's 12 and 15% off (root mean squares). What follows is of the same method in oxides of In, Ga and Zn alone. We found no measurement of single hops in a film, or of H⁻'s, so only H⁺'s long-range diffusion was tested. For H⁺ in crystalline In₂O₃, HSE06's diffusivity at 450 °C was 6 times the measured one, within our bar of 30 times, but its activation energy was 44% (0.21 eV) too high, which misses our bar of 25%. In amorphous InGaZnO₄, HSE06's diffusivity (a geometric mean of eight cells) was off from four measured ones by a factor of 12 (from the logarithms' root mean square), within the bar of 30, being about 12 times too low at 100 °C and 19 times too high at 400. Its activation energy was 54% (0.44 eV) over the slope through those four, which misses the bar of 25%, and the other methods' were 46 to 68% over. The search was widened after the first comparison, in which HSE06 had a factor of 14 and 61%. The four are from one study, by way of a later paper's figure, of films rich in H whose ratio we took to be 1:1:1, and don't lie on one line: deuterium's slope up to 200 °C is 0.89 eV, and H's from 300 °C is 1.29. In crystalline ZnO, where we set no bar as measured slopes disagree, HSE06's diffusivity at 300 °C was about 85 times two measured ones, which traps may lower. Models of films' anneals and transistors' drift that were built on like calculations have missed their tests against measurements.", "cell": {"atoms": "Ga28 Sn28 O98", "side_Å": 12.46, "film's_density_g/cm³": 5.95}, "site": "cell 2, site 148, an O that was chosen at random, apart from its cell's others", "charges": [{"charge": "+1", "start": {"hydrogen_is": "a hydroxyl", "hydrogen": [{"nearest_O_Å": 1.019, "next_O_Å": 1.51, "between_those_O_Å": 2.45, "nearest_O's_metals": "Ga at 1.85 Å (4 O), Sn at 2.03 Å (6 O)", "Bader_charge_e": 0.67}]}, "search": "31 relaxations at neighbouring places, 53 NEBs and 46 saddles", "hops": [{"hop": "the proton moves to another O", "saddles_on_the_way": 1, "H_moves_Å": [2.79], "film's_change": {"furthest_move": "O by 0.50 Å", "bonds_made": "1 Ga–O"}, "saddle": {"its_unstable_mode_moves_most": "H", "hydrogen": [{"nearest_O_Å": 1.168, "next_O_Å": 1.29, "between_those_O_Å": 2.35, "nearest_O's_metals": "Ga at 1.86 Å (5 O), Sn at 2.32 Å (6 O), Sn at 2.37 Å (6 O)", "Bader_charge_e": 0.62}], "atoms_within_3.5_Å_of_the_moving_H_xyz": "H 0.00 0.00 0.00; O 1.02 0.47 0.32; O -1.24 -0.17 0.30; Sn -0.62 0.73 2.01; Ga 0.88 2.28 -0.05; Ga 0.87 -2.11 1.31; O -1.07 2.25 -0.87; Ga -2.03 -1.79 0.57; O 1.64 -2.26 -0.39; O -0.19 -1.15 2.59; O -0.31 2.64 1.44; O -0.72 -3.04 0.56; Sn 2.76 0.54 1.86; O 1.20 0.99 3.13", "imaginary_wavenumber_cm⁻¹": 956}, "end": {"hydrogen_is": "a hydroxyl", "hydrogen": [{"nearest_O_Å": 0.973, "next_O_Å": 2.07, "between_those_O_Å": 2.78, "nearest_O's_metals": "Ga at 1.88 Å (5 O), Sn at 2.30 Å (6 O), Sn at 2.48 Å (6 O)", "Bader_charge_e": 0.64}]}, "end_over_the_start_eV": {"r²SCAN": 1.0, "HSE06": 1.04, "DD-PBE0": 1.05, "HISS": 1.12, "HSE06, relaxed": 1.03}, "barrier_eV": {"r²SCAN": 1.2, "HSE06": 1.24, "DD-PBE0": 1.27, "HISS": 1.39, "HSE06, relaxed": 1.23}, "barrier's_range_across_methods": {"eV": 0.2, "percent_of_their_mean": 16}, "repeats": [{"method": "Exact exchange with RPA correlation in our DFT code, on r²SCAN's orbitals, with a screening cutoff of 200 eV and at the same k-point and structures. The program warns of so coarse a mesh, but in one InGaZnO₄ cell a 2×2×2 one moved a level and two barriers by under 0.01 eV (about 1% of a barrier).", "barrier_eV": 1.28}], "zero-point_change_eV": -0.1, "rates": {"100 °C": {"prefactor_THz": 300.0, "log10_of_the_rate_per_second": {"r²SCAN": -1.7, "HSE06": -2.3, "DD-PBE0": -2.7, "HISS": -4.4, "HSE06, relaxed": -2.1}, "range_in_decades": 2.7, "H's_rate_over_D's": 3.0}, "250 °C": {"prefactor_THz": 120.0, "log10_of_the_rate_per_second": {"r²SCAN": 2.6, "HSE06": 2.1, "DD-PBE0": 1.9, "HISS": 0.7, "HSE06, relaxed": 2.3}, "range_in_decades": 1.9, "H's_rate_over_D's": 2.2}, "400 °C": {"prefactor_THz": 81.0, "log10_of_the_rate_per_second": {"r²SCAN": 4.9, "HSE06": 4.6, "DD-PBE0": 4.4, "HISS": 3.5, "HSE06, relaxed": 4.7}, "range_in_decades": 1.5, "H's_rate_over_D's": 1.9}}}, {"hop": "the proton moves to another O", "saddles_on_the_way": 2, "H_moves_Å": [2.41], "film's_change": {"furthest_move": "Ga by 0.78 Å", "move_over_0.5_Å": "1 Ga and 1 O", "bonds_broken": "1 Ga–O", "bonds_made": "2 Ga–O"}, "saddle": {"its_unstable_mode_moves_most": "H", "hydrogen": [{"nearest_O_Å": 1.203, "next_O_Å": 1.3, "between_those_O_Å": 2.47, "nearest_O's_metals": "Ga at 1.94 Å (5 O), Sn at 2.12 Å (6 O)", "Bader_charge_e": 0.62}], "atoms_within_3.5_Å_of_the_moving_H_xyz": "H 0.00 0.00 0.00; O -0.57 1.01 0.33; O 0.94 -0.89 -0.18; Ga -1.14 0.65 2.14; Sn 0.94 2.38 -0.27; Sn 2.33 -0.28 1.17; O 0.84 -0.03 2.50; O 1.69 1.09 -1.80; Ga 0.79 -2.73 -0.15; O -2.11 -0.92 1.93; O -2.56 -1.37 -1.03; O 2.65 1.62 0.49; O -0.31 -2.85 1.36; Sn -2.06 -2.56 0.38; O -0.59 -3.13 -1.23; O -0.59 3.10 -1.40", "imaginary_wavenumber_cm⁻¹": 1054}, "end": {"hydrogen_is": "a hydroxyl", "hydrogen": [{"nearest_O_Å": 0.985, "next_O_Å": 2.19, "between_those_O_Å": 3.03, "nearest_O's_metals": "Ga at 1.99 Å (5 O), Sn at 2.25 Å (6 O), Sn at 2.41 Å (6 O)", "Bader_charge_e": 0.64}]}, "end_over_the_start_eV": {"r²SCAN": 0.99, "HSE06": 0.98, "DD-PBE0": 0.98, "HISS": 1.01, "HSE06, relaxed": 0.99}, "barrier_eV": {"r²SCAN": 1.2, "HSE06": 1.22, "DD-PBE0": 1.24, "HISS": 1.3, "HSE06, relaxed": 1.23}, "barrier's_range_across_methods": {"eV": 0.1, "percent_of_their_mean": 8}, "zero-point_change_eV": -0.09, "rates": {"100 °C": {"prefactor_THz": 150.0, "log10_of_the_rate_per_second": {"r²SCAN": -2.1, "HSE06": -2.4, "DD-PBE0": -2.6, "HISS": -3.4, "HSE06, relaxed": -2.4}, "range_in_decades": 1.3, "H's_rate_over_D's": 3.6}, "250 °C": {"prefactor_THz": 54.0, "log10_of_the_rate_per_second": {"r²SCAN": 2.1, "HSE06": 1.9, "DD-PBE0": 1.8, "HISS": 1.2, "HSE06, relaxed": 1.9}, "range_in_decades": 0.9, "H's_rate_over_D's": 2.4}, "400 °C": {"prefactor_THz": 33.0, "log10_of_the_rate_per_second": {"r²SCAN": 4.5, "HSE06": 4.4, "DD-PBE0": 4.2, "HISS": 3.8, "HSE06, relaxed": 4.3}, "range_in_decades": 0.7, "H's_rate_over_D's": 2.0}}}, {"hop": "the proton moves to another O", "saddles_on_the_way": 2, "H_moves_Å": [2.91], "film's_change": {"furthest_move": "Ga by 0.80 Å", "move_over_0.5_Å": "1 Ga and 1 O", "bonds_broken": "1 Ga–O and 1 Sn–O", "bonds_made": "2 Ga–O"}, "saddle": {"its_unstable_mode_moves_most": "H", "hydrogen": [{"nearest_O_Å": 1.259, "next_O_Å": 1.26, "between_those_O_Å": 2.35, "nearest_O's_metals": "Ga at 1.92 Å (5 O), Sn at 2.15 Å (6 O), Sn at 2.32 Å (6 O)", "Bader_charge_e": 0.62}], "atoms_within_3.5_Å_of_the_moving_H_xyz": "H 0.00 0.00 0.00; O -0.64 -1.09 0.02; O 0.91 0.55 0.69; Ga 0.71 -1.18 1.38; Sn -2.25 -0.57 1.60; O -0.56 -0.93 2.64; O -2.82 0.49 0.11; O 1.97 -2.34 0.85; Sn 1.98 1.47 2.14; O 1.41 2.96 -0.63; Sn -1.55 -2.87 -0.74", "imaginary_wavenumber_cm⁻¹": 1489}, "end": {"hydrogen_is": "a hydroxyl", "hydrogen": [{"nearest_O_Å": 0.983, "next_O_Å": 1.85, "between_those_O_Å": 2.68, "nearest_O's_metals": "Ga at 1.87 Å (4 O), Sn at 2.11 Å (6 O)", "Bader_charge_e": 0.64}]}, "end_over_the_start_eV": {"r²SCAN": 0.41, "HSE06": 0.39, "DD-PBE0": 0.39, "HISS": 0.42, "HSE06, relaxed": 0.4}, "barrier_eV": {"r²SCAN": 1.56, "HSE06": 1.63, "DD-PBE0": 1.65, "HISS": 1.78, "HSE06, relaxed": 1.64}, "barrier's_range_across_methods": {"eV": 0.22, "percent_of_their_mean": 13}, "zero-point_change_eV": -0.1, "rates": {"100 °C": {"prefactor_THz": 1000.0, "log10_of_the_rate_per_second": {"r²SCAN": -6.1, "HSE06": -7.0, "DD-PBE0": -7.3, "HISS": -9.0, "HSE06, relaxed": -7.1}, "range_in_decades": 2.9, "H's_rate_over_D's": 11.4}, "250 °C": {"prefactor_THz": 110.0, "log10_of_the_rate_per_second": {"r²SCAN": -1.0, "HSE06": -1.6, "DD-PBE0": -1.9, "HISS": -3.1, "HSE06, relaxed": -1.7}, "range_in_decades": 2.1, "H's_rate_over_D's": 3.3}, "400 °C": {"prefactor_THz": 56.0, "log10_of_the_rate_per_second": {"r²SCAN": 2.1, "HSE06": 1.5, "DD-PBE0": 1.4, "HISS": 0.4, "HSE06, relaxed": 1.5}, "range_in_decades": 1.6, "H's_rate_over_D's": 2.3}}}], "notes": ["It also shifts to and from a neighbouring place, over less than 0.2 eV and with too low a barrier back to count as a hop.", "The search ended while the defect was still finding lower forms, so few of this one's hops were tried."]}, {"charge": "−1", "start": {"hydrogen_is": "H on metal", "hydrogen": [{"nearest_O_Å": 2.416, "its_metals": "Sn at 1.80 Å (5 O), Sn at 1.95 Å (5 O)", "Bader_charge_e": -0.43}]}, "search": "22 relaxations at neighbouring places, 17 NEBs and 27 saddles", "hops": [{"hop": "from H on metal to a hydroxyl", "saddles_on_the_way": 1, "H_moves_Å": [1.82], "film's_change": {"furthest_move": "Ga by 0.43 Å", "bonds_broken": "1 Ga–O"}, "saddle": {"its_unstable_mode_moves_most": "H", "hydrogen": [{"nearest_O_Å": 1.413, "next_O_Å": 2.51, "between_those_O_Å": 2.85, "nearest_O's_metals": "Ga at 1.89 Å (4 O), Sn at 2.09 Å (5 O), Ga at 2.23 Å (5 O)", "its_metals": "Sn at 2.14 Å (5 O), Sn at 2.20 Å (5 O)", "Bader_charge_e": -0.01}], "atoms_within_3.5_Å_of_the_moving_H_xyz": "H 0.00 0.00 0.00; O 1.00 0.64 -0.76; Sn -0.64 -1.99 0.45; Sn -1.99 0.54 -0.75; Ga 0.79 -0.86 -1.88; O -1.14 -0.65 -2.14; O 1.34 1.00 1.90; O 1.22 -2.23 -0.77; O -1.96 1.50 1.05; O -1.05 2.24 -1.61; Ga 2.66 1.19 0.64; O 1.26 -1.92 1.94; Sn 0.96 2.52 -1.66; Sn -0.32 2.12 2.42; O 0.31 3.14 0.79; Ga 1.07 -0.49 3.16; O 3.32 -0.50 0.37; O -2.10 -1.84 1.90; O -1.54 -2.89 -1.03; O -0.66 0.34 3.41", "imaginary_wavenumber_cm⁻¹": 1320}, "end": {"hydrogen_is": "a hydroxyl", "hydrogen": [{"nearest_O_Å": 0.999, "next_O_Å": 1.67, "between_those_O_Å": 2.61, "nearest_O's_metals": "Ga at 1.91 Å (4 O), Sn at 2.09 Å (6 O)", "Bader_charge_e": 0.63}], "trapped_electrons": {"of_the_highest_filled_level": "Sn with 4 O has 22% (and gains 0.84 e), Sn with 5 O has 11% (and gains 0.35 e)", "closest_of_those_metals": "Sn–Sn at 2.94 Å, against 3.37 in the perfect film"}}, "end_over_the_start_eV": {"r²SCAN": -0.15, "HSE06": -0.25, "DD-PBE0": -0.23, "HISS": -0.16, "HSE06, relaxed": -0.25}, "barrier_eV": {"r²SCAN": 0.97, "HSE06": 1.0, "DD-PBE0": 1.04, "HISS": 1.21, "HSE06, relaxed": 1.0}, "barrier's_range_across_methods": {"eV": 0.24, "percent_of_their_mean": 23}, "repeats": [{"method": "Exact exchange with RPA correlation in our DFT code, on r²SCAN's orbitals, with a screening cutoff of 200 eV and at the same k-point and structures. The program warns of so coarse a mesh, but in one InGaZnO₄ cell a 2×2×2 one moved a level and two barriers by under 0.01 eV (about 1% of a barrier).", "barrier_eV": 1.12}], "zero-point_change_eV": -0.1, "rates": {"100 °C": {"prefactor_THz": 750.0, "log10_of_the_rate_per_second": {"r²SCAN": 1.8, "HSE06": 1.4, "DD-PBE0": 0.8, "HISS": -1.5, "HSE06, relaxed": 1.3}, "range_in_decades": 3.3, "H's_rate_over_D's": 4.9}, "250 °C": {"prefactor_THz": 190.0, "log10_of_the_rate_per_second": {"r²SCAN": 5.0, "HSE06": 4.7, "DD-PBE0": 4.3, "HISS": 2.6, "HSE06, relaxed": 4.6}, "range_in_decades": 2.3, "H's_rate_over_D's": 2.4}, "400 °C": {"prefactor_THz": 110.0, "log10_of_the_rate_per_second": {"r²SCAN": 6.8, "HSE06": 6.6, "DD-PBE0": 6.3, "HISS": 5.0, "HSE06, relaxed": 6.5}, "range_in_decades": 1.8, "H's_rate_over_D's": 1.9}}}, {"hop": "H moves among the metals", "saddles_on_the_way": 1, "H_moves_Å": [3.04], "film's_change": {"furthest_move": "O by 2.41 Å", "move_over_0.5_Å": "6 O, 1 Sn and 2 Ga", "bonds_broken": "3 Ga–O and 3 Sn–O", "bonds_made": "3 Ga–O and 4 Sn–O"}, "saddle": {"its_unstable_mode_moves_most": "O", "hydrogen": [{"nearest_O_Å": 2.159, "its_metals": "Sn at 1.72 Å (5 O), Sn at 2.01 Å (6 O)", "Bader_charge_e": -0.36}], "moving_O's_metals": "Ga at 1.84 Å (4 O), Sn at 2.05 Å (6 O)", "atoms_within_3.5_Å_of_the_moving_O_xyz": "O 0.00 0.00 0.00; Ga 0.52 -1.07 -1.40; Sn -1.97 0.24 -0.49; H -1.90 -1.73 -0.10; O -1.27 -1.09 -2.06; O -1.10 1.98 -1.46; O -2.13 1.20 1.31; O 1.25 0.74 2.37; O 1.09 -2.52 -0.50; O 1.07 0.20 -2.59; Sn -0.73 -2.59 0.82; Ga 2.47 0.91 1.04; Sn 0.91 2.11 -1.81; O 0.26 2.83 1.28; O 1.00 -2.18 2.10; O 3.08 -0.78 0.62; O 2.56 1.88 -0.59; Sn -0.55 1.75 2.73", "imaginary_wavenumber_cm⁻¹": 123}, "end": {"hydrogen_is": "H on metal", "hydrogen": [{"nearest_O_Å": 2.337, "its_metals": "Sn at 1.71 Å (5 O)", "Bader_charge_e": -0.31}]}, "end_over_the_start_eV": {"r²SCAN": 0.48, "HSE06": 0.52, "DD-PBE0": 0.55, "HISS": 0.66, "HSE06, relaxed": 0.52}, "barrier_eV": {"r²SCAN": 1.42, "HSE06": 1.47, "DD-PBE0": 1.49, "HISS": 1.62, "HSE06, relaxed": 1.46}, "barrier's_range_across_methods": {"eV": 0.2, "percent_of_their_mean": 13}, "zero-point_change_eV": -0.02, "rates": {"100 °C": {"prefactor_THz": 12.0, "log10_of_the_rate_per_second": {"r²SCAN": -6.1, "HSE06": -6.8, "DD-PBE0": -7.1, "HISS": -8.8, "HSE06, relaxed": -6.7}, "range_in_decades": 2.7, "H's_rate_over_D's": 0.9}, "250 °C": {"prefactor_THz": 12.0, "log10_of_the_rate_per_second": {"r²SCAN": -0.6, "HSE06": -1.1, "DD-PBE0": -1.3, "HISS": -2.6, "HSE06, relaxed": -1.0}, "range_in_decades": 1.9, "H's_rate_over_D's": 1.0}, "400 °C": {"prefactor_THz": 12.0, "log10_of_the_rate_per_second": {"r²SCAN": 2.4, "HSE06": 2.1, "DD-PBE0": 1.9, "HISS": 0.9, "HSE06, relaxed": 2.1}, "range_in_decades": 1.5, "H's_rate_over_D's": 1.0}}}]}], "note_on_the_runs": "A run of rough relaxations has up to four, with the time of all and the steps of the longest.", "run_times": ["rough r²SCAN relaxations of a search, in our DFT code, 16 runs (155 atoms): 97 to 1,797 s each on 4 vCPUs (AMD EPYC, Intel Xeon).", "rough r²SCAN bands, with their saddles and descents, in our DFT code, 70 runs (155 atoms): 375 to 7,132 s each on 4 vCPUs (AMD EPYC, Intel Xeon).", "r²SCAN saddle search and single point, in our DFT code, 5 runs (155 atoms): 283 to 414 s each on 8 vCPUs (Intel Xeon).", "single points in HSE06, DD-PBE0, HISS, with the search for lower states, in our DFT code, 3 runs (155 atoms): 45 to 55 s each on one H100.", "HSE06 saddle search and single point, in our DFT code, 2 runs (155 atoms): 32 to 54 s each on one H100.", "r²SCAN relaxation and single point, in our DFT code, 5 runs (155 atoms): 152 to 510 s each on 8 vCPUs (AMD EPYC, Intel Xeon).", "HSE06 relaxation and single point, in our DFT code (155 atoms): 42 s on one H100.", "the whole cell's rough r²SCAN force constants, by finite differences, in our DFT code, 7 runs (155 atoms): 134 to 192 s each on one H100.", "single points in HSE06, DD-PBE0, HISS, with the search for lower states, in our DFT code, 7 runs (155 atoms): 565 to 1,275 s each on 16 vCPUs (AMD EPYC, Intel Xeon).", "HSE06 saddle search and single point, in our DFT code, 3 runs (155 atoms): 666 to 1,301 s each on 16 vCPUs (Intel Xeon).", "HSE06 relaxation and single point, in our DFT code, 4 runs (155 atoms): 339 to 592 s each on 16 vCPUs (AMD EPYC).", "single point with r²SCAN, then the RPA, in our DFT code, 4 runs (155 atoms): 71 to 79 s each on one H100."]}